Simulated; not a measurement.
{"material": "amorphous SiO₂/largely crystalline HfO₂ with an oxide layer of 75% Gd and 25% Th", "family": "dipole layers between amorphous silica and largely crystalline hafnia", "design": {"dopant": "Gd", "codopant": "Th", "share": 25}, "added_cations_1e14_per_cm2": {"Gd": 5.44, "Th": 1.81}, "method": "Learned potentials made this structure. NEP89 quenched the two films, and PET-MAD relaxed them, and then, with every mass set to 25 u, melted the middle of the stack at 5000 K, held it at 3200 K for 4.5 ps, cooled it to 1400 K in 9 ps and then to 100 K, and relaxed it. r²SCAN in VASP at 420 eV (PAW, Γ point, dipole correction) then relaxed it for up to 12 steps, towards 0.12 eV/Å. Atoms tagged 0 stayed where the potentials put them, and those tagged 2 moved as one body. A threshold shift is the vacuum step of a blank, which is the same stack with a layer of HfO₂, less this stack's. The learned potential is poor for open 4f shells, so it melted Y in place of Gd, and only the DFT relaxation tells the two apart. There Gd is trivalent, with its 4f electrons held in the core, so their levels are left out of the gap. Our DFT code has no PAW file of Eu, Gd or Yb with 4f in the core, so VASP calculated these cells. The undoped ones are our DFT code's.", "check_against_measurements": "This method missed its check: for six elements, differences between mean shifts were 0.32 V off, where 0.25 was allowed and predicting no change gives 0.44. That supports a large change's direction, and not its size. The other quantities are unchecked. Measured with Gd alone, in other stacks: about −0.35 V from a cap of unknown dose, though +0.11 V without the gate's silicon overlayer (Caraveo-Frescas et al., Applied Physics Letters, 2012). No measured shift was compared for Th.", "limits": "There is no silicon channel, gate metal or fixed charge, and the layer was put at the interface by hand. The potentials have no explicit long-range electrostatics. PET-MAD's energies favour large dipoles more than r²SCAN's do, so it probably exaggerates differences between layers. The slab's free faces can set its gap. The melt's height is fixed by an assumed volume for each oxide, which the added thickness mostly repeats.", "note": "This is one small glass. Its step scatters from glass to glass by 0.6 to 1.2 V, depending on the layer, so only the mean of many is a prediction. A state's shares are of its weight inside VASP's PAW spheres, and another division would give other shares.", "zero_of_the_shifts": "The blank only adds HfO₂ to HfO₂, which should shift nothing, yet its vacuum step lies 0.26 ± 0.05 V from that of the stack with no layer, for an unknown cause. So the zero of these shifts is unsure by about that much, and those from the blank were mostly more negative than the measured ones.", "threshold_shift_of_all_cells_V": {"mean": -0.355, "standard_error": 0.073, "cells": 128, "mean_from_the_stack_with_no_layer": -0.09}, "r2SCAN": {"vacuum_step_hafnia_less_silica_eV": -1.39, "slab_gap_eV": 4.102, "highest_filled_state_shares": {"Si": 0.0, "O": 0.92, "Hf": 0.02, "Gd": 0.03, "Th": 0.03}, "lowest_empty_state_shares": {"Si": 0.0, "O": 0.14, "Hf": 0.86, "Gd": 0.0, "Th": 0.0}, "threshold_shift_V": 0.149, "largest_force_left_eV_per_angstrom": 0.342, "dopants": {"Gd": {"effective_coordination_number": 5.54, "oxygen_bond_angstrom": 2.29, "share_of_its_oxygens_on_Si": 0.32, "share_of_its_oxygens_on_Hf": 0.56}, "Th": {"effective_coordination_number": 5.08, "oxygen_bond_angstrom": 2.314, "share_of_its_oxygens_on_Si": 0.58, "share_of_its_oxygens_on_Hf": 0.33}}, "Si_O_Si_bridges": 42, "oxygens_on_one_Si": 12, "O_O_bonds": 0}, "structure_from_the_learned_potentials": {"cell_angstrom": [10.5, 10.5, 29.0], "elements": "Si Si O O O O Si Si O Si Si Si O O Si O O O O O Si Si Si O Si Si O O Si Si O Si O O O O O Si Si O O O O O O O O O O O Si O Si O O O Si O O O Si O O O O O O O O Si Si O O O O O Hf Hf Hf O O O Hf O O O O O Hf O Hf O Hf O O O O Hf O O Hf O Hf Hf Hf O O Hf Hf O Hf O O O O O Hf O O O O O Hf Hf Hf O Hf O Hf O O O O O O Hf O O O O O Hf O Hf Gd O Gd O O O Gd Gd O O O O Gd Th O Gd O O Th O O", "tags": "111011101000100000101010100111110001000011100110010010100101111001100101112111111212122221212121122212221112112222121112212121122211112222221121111111111111111111111", "positions_angstrom": [[5.417, 1.116, 12.854], [8.228, 0.943, 9.04], [2.069, 5.798, 9.445], [2.651, 1.291, 7.05], [5.378, 10.251, 11.962], [0.117, 9.938, 12.402], [4.753, 8.758, 12.091], [8.625, 1.405, 5.941], [3.02, 3.916, 14.406], [2.862, 2.906, 6.981], [1.826, 6.92, 8.334], [10.411, 3.842, 5.891], [5.283, 4.766, 13.038], [6.499, 3.457, 7.214], [7.624, 4.631, 7.258], [4.256, 3.054, 6.059], [7.015, 5.874, 6.434], [8.949, 10.359, 5.518], [5.822, 7.597, 11.78], [7.37, 8.236, 5.392], [0.136, 0.414, 11.095], [3.783, 0.12, 7.088], [2.746, 4.373, 9.808], [3.461, 9.398, 6.057], [7.47, 7.633, 11.613], [7.291, 8.768, 8.599], [8.755, 1.414, 7.584], [5.875, 4.455, 18.256], [1.912, 2.885, 15.004], [7.855, 3.803, 9.982], [9.737, 6.376, 14.254], [5.247, 3.946, 11.665], [2.096, 7.242, 5.188], [6.136, 8.044, 7.709], [7.091, 1.838, 5.455], [10.349, 4.569, 12.556], [9.135, 4.276, 6.804], [0.604, 6.722, 5.675], [6.324, 7.329, 6.245], [3.176, 3.6, 8.439], [4.962, 2.359, 11.909], [0.113, 1.917, 11.724], [7.529, 2.244, 9.665], [7.843, 4.937, 8.822], [9.776, 2.42, 5.309], [8.223, 6.198, 11.976], [1.65, 8.359, 9.091], [1.421, 3.504, 6.474], [3.222, 7.095, 7.51], [6.706, 4.179, 11.021], [3.409, 7.758, 6.032], [8.639, 8.682, 7.64], [8.993, 5.364, 13.167], [4.869, 7.239, 5.523], [3.456, 8.849, 11.03], [10.0, 7.893, 5.41], [8.78, 8.806, 5.991], [1.639, 0.113, 10.388], [7.026, 10.352, 8.847], [8.089, 4.425, 14.114], [0.133, 3.493, 11.358], [6.845, 1.334, 13.521], [1.599, 3.671, 10.702], [5.224, 0.85, 6.863], [3.758, 9.966, 8.549], [1.128, 0.83, 18.31], [4.085, 4.52, 10.681], [0.204, 5.249, 5.054], [0.657, 6.54, 7.292], [2.659, 9.481, 9.72], [5.748, 2.313, 6.342], [9.446, 0.348, 9.972], [9.043, 9.906, 19.305], [6.168, 2.566, 20.296], [7.887, 2.591, 23.94], [0.93, 9.637, 20.341], [7.111, 6.116, 18.283], [4.621, 4.433, 19.834], [4.748, 7.864, 19.79], [1.127, 6.107, 16.605], [5.696, 2.441, 16.069], [2.637, 6.096, 23.934], [10.142, 8.084, 19.765], [10.328, 2.594, 23.883], [0.94, 8.146, 18.305], [7.889, 6.09, 23.935], [2.63, 9.595, 23.938], [10.282, 7.847, 21.926], [9.033, 7.843, 23.513], [0.585, 6.122, 20.022], [6.446, 9.591, 22.413], [1.029, 2.602, 20.298], [9.034, 0.84, 23.515], [1.552, 1.47, 14.293], [7.56, 4.338, 22.124], [1.212, 8.265, 14.342], [8.643, 4.799, 18.534], [3.78, 0.842, 23.513], [5.033, 0.841, 21.928], [7.562, 0.839, 22.127], [2.315, 2.632, 18.472], [5.033, 7.84, 21.926], [3.781, 7.844, 23.51], [3.783, 4.343, 23.515], [10.31, 0.87, 19.841], [6.171, 9.513, 20.257], [2.622, 2.372, 16.421], [1.197, 6.096, 22.407], [7.516, 9.399, 18.005], [3.42, 7.752, 17.994], [6.447, 6.09, 22.412], [7.561, 7.842, 22.125], [5.033, 4.342, 21.93], [10.284, 0.842, 21.927], [0.619, 3.839, 15.162], [10.33, 6.095, 23.88], [2.005, 6.141, 18.34], [5.998, 7.93, 18.001], [3.696, 2.591, 19.953], [2.311, 7.846, 22.119], [2.312, 0.846, 22.122], [3.643, 9.6, 19.839], [6.446, 2.588, 22.413], [4.285, 1.0, 16.105], [1.194, 9.596, 22.408], [6.168, 6.178, 20.203], [5.081, 0.812, 19.801], [10.325, 9.596, 23.883], [1.197, 2.594, 22.41], [2.636, 2.595, 23.939], [8.503, 2.655, 16.53], [9.033, 2.425, 19.726], [0.763, 4.038, 18.214], [7.159, 5.832, 16.311], [5.072, 9.591, 23.881], [9.034, 4.34, 23.511], [5.078, 2.591, 23.887], [5.079, 6.095, 23.886], [7.882, 9.592, 23.946], [2.312, 4.344, 22.124], [3.824, 0.905, 18.121], [10.123, 4.157, 19.784], [10.283, 4.34, 21.925], [2.36, 9.636, 18.267], [7.472, 1.059, 15.49], [8.069, 8.633, 12.716], [1.776, 5.88, 14.657], [6.649, 0.709, 18.338], [4.228, 0.92, 14.011], [3.549, 6.208, 20.061], [9.516, 8.571, 14.24], [7.346, 2.8, 18.375], [4.003, 6.226, 15.435], [4.086, 8.569, 13.566], [3.235, 4.481, 18.255], [2.955, 9.794, 16.191], [4.542, 8.206, 16.038], [5.476, 4.592, 15.146], [8.506, 7.568, 18.7], [9.344, 4.602, 16.097], [7.625, 8.03, 10.018], [8.457, 9.585, 16.221], [2.202, 10.012, 13.571], [9.418, 3.804, 10.366], [5.748, 10.095, 16.102]]}, "structure_after_r2SCAN": {"cell_angstrom": [10.5, 10.5, 29.0], "elements": "Si Si O O O O Si Si O Si Si Si O O Si O O O O O Si Si Si O Si Si O O Si Si O Si O O O O O Si Si O O O O O O O O O O O Si O Si O O O Si O O O Si O O O O O O O O Si Si O O O O O Hf Hf Hf O O O Hf O O O O O Hf O Hf O Hf O O O O Hf O O Hf O Hf Hf Hf O O Hf Hf O Hf O O O O O Hf O O O O O Hf Hf Hf O Hf O Hf O O O O O O Hf O O O O O Hf O Hf Gd O Gd O O O Gd Gd O O O O Gd Th O Gd O O Th O O", "tags": "111011101000100000101010100111110001000011100110010010100101111001100101112111111212122221212121122212221112112222121112212121122211112222221121111111111111111111111", "positions_angstrom": [[5.526, 1.365, 12.611], [8.237, 0.93, 9.036], [2.053, 5.802, 9.441], [2.651, 1.291, 7.05], [5.347, 10.496, 11.726], [0.184, 10.047, 12.368], [4.81, 8.975, 11.955], [8.625, 1.405, 5.941], [3.284, 4.249, 14.0], [2.862, 2.906, 6.981], [1.826, 6.92, 8.334], [10.411, 3.842, 5.891], [5.455, 5.167, 12.815], [6.499, 3.457, 7.214], [7.624, 4.631, 7.258], [4.256, 3.054, 6.059], [7.015, 5.874, 6.434], [8.949, 10.359, 5.518], [5.858, 7.809, 11.645], [7.37, 8.236, 5.392], [0.159, 0.465, 11.026], [3.783, 0.12, 7.088], [2.818, 4.424, 9.797], [3.461, 9.398, 6.057], [7.504, 7.756, 11.56], [7.291, 8.768, 8.599], [8.755, 1.414, 7.584], [5.883, 4.973, 17.832], [2.221, 3.233, 14.667], [7.981, 3.797, 9.948], [9.855, 6.536, 14.092], [5.37, 4.196, 11.547], [2.096, 7.242, 5.188], [6.136, 8.044, 7.709], [7.091, 1.838, 5.455], [10.21, 4.568, 12.446], [9.135, 4.276, 6.804], [0.604, 6.722, 5.675], [6.324, 7.329, 6.245], [3.176, 3.6, 8.439], [4.964, 2.636, 11.781], [0.11, 1.972, 11.625], [7.591, 2.245, 9.686], [7.843, 4.937, 8.822], [9.776, 2.42, 5.309], [8.22, 6.332, 11.952], [1.646, 8.363, 9.086], [1.421, 3.504, 6.474], [3.222, 7.095, 7.51], [6.901, 4.217, 11.04], [3.409, 7.758, 6.032], [8.639, 8.682, 7.64], [9.005, 5.498, 13.113], [4.869, 7.239, 5.523], [3.442, 8.938, 11.008], [10.0, 7.893, 5.41], [8.78, 8.806, 5.991], [1.641, 0.176, 10.294], [7.026, 10.352, 8.847], [8.1, 4.662, 14.169], [0.189, 3.546, 11.274], [7.009, 1.585, 13.121], [1.728, 3.742, 10.794], [5.224, 0.85, 6.863], [3.758, 9.966, 8.549], [1.231, 1.28, 17.96], [4.228, 4.725, 10.508], [0.204, 5.249, 5.054], [0.657, 6.54, 7.292], [2.64, 9.511, 9.684], [5.748, 2.313, 6.342], [9.46, 0.316, 9.935], [9.13, 10.415, 18.879], [6.179, 3.109, 19.95], [7.915, 3.096, 23.576], [0.944, 10.143, 20.002], [7.135, 6.642, 17.93], [4.66, 4.9, 19.471], [4.813, 8.378, 19.494], [1.135, 6.444, 16.421], [6.013, 2.793, 15.83], [2.665, 6.6, 23.569], [10.189, 8.608, 19.379], [10.356, 3.098, 23.519], [1.04, 8.661, 17.97], [7.917, 6.594, 23.571], [2.658, 10.099, 23.573], [10.31, 8.351, 21.562], [9.061, 8.348, 23.148], [0.636, 6.598, 19.617], [6.474, 10.095, 22.048], [1.094, 3.092, 19.952], [9.062, 1.345, 23.151], [1.753, 1.823, 14.021], [7.587, 4.842, 21.759], [1.361, 8.522, 14.246], [8.68, 5.313, 18.167], [3.808, 1.347, 23.149], [5.06, 1.346, 21.564], [7.59, 1.343, 21.762], [2.38, 3.067, 18.086], [5.061, 8.345, 21.562], [3.808, 8.348, 23.146], [3.811, 4.848, 23.15], [10.372, 1.373, 19.477], [6.195, 10.01, 19.982], [2.96, 2.795, 16.095], [1.225, 6.6, 22.042], [7.584, 9.9, 17.594], [3.524, 8.242, 17.68], [6.475, 6.594, 22.047], [7.588, 8.347, 21.76], [5.06, 4.846, 21.566], [10.312, 1.347, 21.563], [0.939, 4.184, 14.902], [10.357, 6.6, 23.516], [2.138, 6.743, 18.062], [6.063, 8.477, 17.808], [3.752, 3.05, 19.566], [2.338, 8.351, 21.754], [2.34, 1.35, 21.757], [3.678, 10.072, 19.53], [6.474, 3.093, 22.049], [4.623, 1.349, 15.89], [1.222, 10.1, 22.043], [6.231, 6.65, 19.843], [5.138, 1.294, 19.487], [10.352, 10.1, 23.518], [1.225, 3.099, 22.045], [2.663, 3.099, 23.574], [8.844, 2.951, 16.379], [9.066, 2.92, 19.452], [0.652, 4.203, 17.778], [6.814, 6.749, 15.944], [5.099, 10.095, 23.516], [9.062, 4.844, 23.146], [5.105, 3.095, 23.522], [5.107, 6.599, 23.522], [7.91, 10.096, 23.581], [2.339, 4.849, 21.759], [3.926, 1.308, 17.814], [10.175, 4.602, 19.411], [10.311, 4.845, 21.56], [2.491, 10.129, 17.902], [7.85, 1.533, 15.071], [8.084, 8.814, 12.611], [1.967, 6.261, 14.446], [6.691, 1.165, 18.109], [4.443, 1.186, 13.86], [3.625, 6.704, 19.732], [9.62, 8.787, 14.094], [7.383, 3.262, 18.006], [3.991, 6.54, 15.299], [4.249, 8.846, 13.478], [3.157, 4.962, 18.014], [3.195, 10.206, 15.889], [4.854, 8.475, 15.76], [5.562, 4.969, 14.94], [8.574, 8.068, 18.296], [9.769, 4.933, 16.021], [7.712, 8.035, 9.968], [8.673, 10.006, 15.9], [2.35, 10.287, 13.508], [9.588, 3.817, 10.135], [6.09, 10.464, 15.912]]}, "run_times": ["melt and quench of 2 cells with the learned potential PET-MAD, 64 runs (165 atoms): 2,091 to 6,829 s each on 4 vCPUs (AMD EPYC, Intel Xeon).", "r²SCAN relaxation in VASP, 128 runs (165 atoms): 1,042 to 4,880 s each on 16 vCPUs (AMD EPYC, Intel Xeon).", "HSE06 single point in VASP, 4 runs (165 atoms): 1,781 to 2,546 s each on 16 vCPUs (AMD EPYC)."]}